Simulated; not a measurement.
{"formula": "CuGaTe2", "space_group": "R3m", "property": "electric field gradients and quadrupole couplings", "method": {"name": "r²SCAN+rVV10", "program": "dft", "known_error": "In our tests on 74 crystals, 83 quadrupole couplings of various elements lay typically 10% from the measured ones, and within 25% four times in five, though small ones can be far off."}, "notes": ["The gradients are for atoms at rest. Vzz is the tensor's principal value of largest size. A coupling is the size of eQVzz/h, for the isotope's tabulated quadrupole moment Q (Stone, IAEA, INDC(NDS)-0833, 2021). A site's number counts its element's sites in the structure's order.", "Spin–orbit coupling is left out, which can move the gradients at and beside Te. In our tests it moved some heavy elements' by next to nothing, and Bi's in Bi₂Se₃ by over half.", "The remaining notes are on the crystal's structure and ground state.", "r²SCAN+rVV10 puts Cu's and Ag's filled d levels too high, so such a compound's gap is typically 0.6 to 1.1 eV too narrow, and can close."], "caution": "Some of these results are doubtful; see the notes after them.", "values": {"sites": {"Cu": {"Vzz_1e21_V_per_m2": 5.21, "asymmetry": 0.0, "Vzz_axis": "along c (towards a neighbouring Te)", "isotope": "63Cu", "quadrupole_coupling_size_MHz": 27.7, "highest_NQR_line_MHz": 13.9}, "Ga": {"Vzz_1e21_V_per_m2": -5.82, "asymmetry": 0.0, "isotope": "69Ga", "quadrupole_coupling_size_MHz": 24.1, "highest_NQR_line_MHz": 12.0}, "Te1": {"Vzz_1e21_V_per_m2": 38.2, "asymmetry": 0.0}, "Te2": {"Vzz_1e21_V_per_m2": -17.8, "asymmetry": 0.0}}}, "structure": {"cell": {"a": 4.258, "c": 20.685}, "sites": [["Cu", "3a", 0, 0, 0], ["Ga", "3a", 0, 0, 0.4849], ["Te", "3a", 0, 0, 0.3617], ["Te", "3a", 0, 0, 0.8743]], "relaxed_in": "r²SCAN+rVV10", "starting_structure": "a calculated one from the Materials Project"}, "ground_state": {"method": "r²SCAN+rVV10", "program": "dft", "energy_above_hull_meV_per_atom": 61, "magnetic_order": "none"}, "notes_on_the_results": {"notes": ["By Löwdin's projections, Cu's d orbitals hold 9.82 electrons, and dxy + dx²−y² − (dxz + dyz)/2 − dz² is +0.03, with z along the axis of Vzz. These counts move charge from anions to cations, so they compare only between sites with like neighbours, and to about 0.03 electron. A positive imbalance makes Vzz more positive, but uneven p orbitals, which aren't counted, often outweigh it.", "At Ga, Te1 and Te2, a coarser mesh of k-points may change the gradient by up to a quarter, or by 0.04 × 10²¹ V/m² where it is small.", "The remaining notes are on the crystal's structure and ground state.", "The crystal lies 61 meV per atom above another structure of this formula, a measured one (COD 1542204) in space group I-42d."]}, "run_times": {"this_property": ["r²SCAN+rVV10 single point with electric field gradients, 2 runs (4 atoms): 16 s (4,000 k-points) and 27 s (8,788 k-points) on 16 vCPUs (AMD EPYC).", "r²SCAN+rVV10 single point (4 atoms, 2,048 k-points): 47 s on 4 vCPUs (AMD EPYC).", "Together these used 15 vCPU-minutes."]}}